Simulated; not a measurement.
{"formula": "Al2HfO5", "space_group": "Cmcm", "property": "point defect", "of": {"defect": "O vacancy", "site": ["O", "8f", 0, 0.3102, 0.5618]}, "method": {"name": "DD-RSH-CAM supercell at one k-point, with the atoms held where r²SCAN left them after a search in PBEsol, and corrected for its size", "program": "VASP 6.6.1, with our DFT code for the band gap and the permittivities, and pydefect 0.10.1 for the correction", "known_error": "Seven anion vacancies' levels were 0.2 eV from measured ones on average."}, "notes": ["VASP then ran DD-RSH-CAM on three of the defect's structures and on the perfect cell, with the atoms held. Those are the states that were stable in r²SCAN or might become so, and the hybrid hasn't tested any other charge. The valence-band top is the perfect cell's highest level, moved by r²SCAN's step from its k-point to the true top, and the gap of 8.6 eV is DD-RSH-CAM's by our DFT code. These values leave out spin–orbit coupling, which hardly changes the ground state's gap. DD-RSH-CAM's share of exact exchange falls from 100% at short range to 30% at long range, which is the inverse of the crystal's electronic permittivity, and is half way between at 0.3 Å. Where a band edge is made of d levels whose shell isn't full, DD-RSH-CAM's gap can be far too wide: by 1 to 3 eV in the monoxides from MnO to NiO (Liu et al., 2020, J. Phys.: Condens. Matter 32, 015502). In our tests it is 0.7 eV too wide in TiO₂, whose shell is empty, and in LiCoO₂, whose cobalt has no moment, it is 6.5 eV where HSE06 gives 4.2.", "The remaining notes are on the crystal's structure and ground state.", "The gap in r²SCAN is typically 20 to 30% too narrow, by our tests."], "caution": "Some of these results are doubtful; see the notes after them.", "values": {"host_band_gap_eV": 8.56, "stable_charges": [2, 0], "further_charges_may_be_stable": true, "transition_levels": [{"charges": "+2/0", "above_valence_band_eV": 6.57, "below_conduction_band_eV": 1.98}]}, "structure": {"cell": {"a": 3.634, "b": 9.515, "c": 10.216}, "sites": [["Al", "8f", 0, 0.1368, 0.0474], ["Hf", "4c", 0, 0.8119, 0.25], ["O", "4c", 0, 0.2224, 0.25], ["O", "8f", 0, 0.0403, 0.6127], ["O", "8f", 0, 0.3102, 0.5618]], "relaxed_in": "r²SCAN", "starting_structure": "a calculated one from the Materials Project"}, "ground_state": {"method": "r²SCAN", "program": "our DFT code", "energy_above_hull_meV_per_atom": 96, "magnetic_order": "none"}, "notes_on_the_results": {"notes": ["Charges from +2 to 0 were calculated, in a supercell of 80 atoms whose images lie 9.5 Å apart. There, at one mean-value k-point, away from Γ, VASP relaxed eight defect structures with PBEsol, and then, with r²SCAN, the best at each charge that the defect held. A relaxation stops, often at its first step in the second functional, once it is predicted to gain under 4 meV more in the first or 8 meV in the second, and that gain is counted. One that runs out of steps may have up to 50 meV left. The size correction (after Kumagai and Oba) uses a static permittivity of 8 to over 200 by axis. Of three sites it is on the one that is lowest at a charge of +2, by 0.92 and 2.55 eV in PBEsol. Its other charges were started only there, and on another site its levels may differ.", "As the Fermi level rises through the gap, the defect's charge goes from +2 to 0. (+2/0) lies 6.57 eV above the valence-band top and 1.98 eV below the conduction-band bottom. It takes more than one electron at once (negative U), and there the charge +1 lies 0.17 eV higher. No negative state was found to be stable in the gap.", "Counting from the valence-band top, the study from r²SCAN's energies, in HSE06's gap of 6.8 eV, has (+2/0) at 5.11 eV. That puts (+2/0) 1.70 eV below HSE06's conduction-band bottom.", "At a charge of +2, its 3 nearest Al (at first 1.89 to 1.99 Å away) move about 0.25 Å outwards, and its nearest Hf (at first 2.25 Å away) moves about 0.1 Å outwards. At a charge of 0, its 3 nearest Al (at first 1.89 to 1.99 Å away) move by under 0.05 Å on average, and its nearest Hf (at first 2.25 Å away) moves by under 0.05 Å on average.", "No run was made at a negative charge, since the search stops where PBEsol shows no level of the defect's own for more electrons, so such a state isn't ruled out."]}, "run_times": {"this_property": ["Our DFT code, r²SCAN DFPT permittivity and Born charges with their ground state (16 atoms, 80 k-points, further k-points of its own for the field's response): 13 s on 16 vCPUs (AMD EPYC).", "Our DFT code, RPA@r²SCAN dielectric matrix at one q-point with its ground state (16 atoms, 5 k-points, 737 empty bands, 150 eV screening cutoff): 10 s on 16 vCPUs (AMD EPYC).", "Our DFT code, DD-RSH-CAM single point (16 atoms, 30 k-points): 13 s on 16 vCPUs (AMD EPYC 9R45).", "Our DFT code, DD-RSH-CAM's screened stand-in single point with band energies (16 atoms, 30 k-points, bands at 5 k-points): 68 s on 16 vCPUs (AMD EPYC).", "Our DFT code, r²SCAN single point (16 atoms, 80 k-points): 10 s on 4 vCPUs (Intel Xeon 6975P-C).", "Our DFT code, HSE06 single point with band energies (16 atoms, 30 k-points, bands at 5 k-points): 49 s on 16 vCPUs (AMD EPYC).", "Our DFT code, r²SCAN single point with band energies (16 atoms, 108 k-points, bands at 4 k-points): 13 s on 4 vCPUs (AMD EPYC).", "Our DFT code, r²SCAN DFPT Γ-point phonons, permittivity and Born charges with their ground state (16 atoms, 80 k-points, further k-points of its own for the field's response): 32 s on 16 vCPUs (AMD EPYC).", "pydefect, finite-size charge corrections, 10 runs: 3 to 6 s each on 4 vCPUs, summing to 43 s.", "Its runs, timed or not, include those on the perfect crystal, and the semilocal search for the defect's structures."]}}